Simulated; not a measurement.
{"series": "decomposition of an adsorbed fragment, as the reaction changes (crystal: Si; face: (001)-2×1; cover of the other sites: none; other atom's group: Cl; a guest atom: with one P atom just under the site; at the two atoms of one dimer (Si–SiH₂Cl and Si–Cl))", "what_changes": "the reaction", "about": "These values are gathered from the members' own records, and the series may have further members that aren't given here. A pair of members is compared in the methods that have both. The methods disagree on it if two put it in opposite orders, each by more than any stated margin, and it's otherwise too close to tell if one is within that margin. Signs are counted likewise. A percentage is null where the mean size is within the margin. Agreement between methods doesn't show that they're right.", "quantities": [{"quantity": "the barrier from the lowest earlier minimum on the surface to the saddle, in eV", "methods_and_checks": ["Plane-wave PAW DFT on slabs in the DFT code, with no zero-point terms. A learned potential proposed the structures, r²SCAN+rVV10 converged them, and any other method is a single point on those. This sort of step missed our check against measurements. Against a barrier that we estimated from the measured lifetime of SiH₃ on Si(001) and an assumed prefactor, with zero-point terms added and the lowest of our mechanisms, r²SCAN+rVV10 was 0.34 eV too low (36% of its size). On the same structures the error was 0.34 eV (37%) in HSE06-D3(BJ), 0.53 eV (56%) in rev-vdW-DF2, 0.40 eV (43%) in RPBE. RPBE has no dispersion term, so can put a state that dispersion binds, as it does a large adsorbed molecule, far too high. The methods' agreement is therefore also counted without it."], "members": [{"member": "SiH₂Cl* → SiHCl* + H*", "note": "Its own record lists a doubt. In one of its states a bare dimer is flat, and the methods disagree on what that costs.", "r²SCAN+rVV10": 0.89, "HSE06-D3(BJ)": 1.03, "rev-vdW-DF2": 1.01, "RPBE": 1.02}, {"member": "SiH₂Cl* → SiH₂* + Cl*", "r²SCAN+rVV10": 0.22, "HSE06-D3(BJ)": 0.23, "rev-vdW-DF2": 0.18, "RPBE": 0.38}], "agreement": {"margin": 0.03, "all methods but RPBE": {"on_each_member's_sign": {"agree": 2, "disagree": 0}, "on_each_pair's_order": {"agree": 1, "disagree": 0}}, "all methods": {"on_each_member's_sign": {"agree": 2, "disagree": 0}, "on_each_pair's_order": {"agree": 1, "disagree": 0}}, "HSE06-D3(BJ) against r²SCAN+rVV10": {"on_each_member's_sign": {"agree": 2, "disagree": 0}, "on_each_pair's_order": {"agree": 1, "disagree": 0}, "mean_difference": 0.075, "mean_absolute_difference_as_percent_of_the_mean_size": 13.5, "mean_absolute_difference_in_changes_between_members_as_percent_of_their_mean_size": 19.4}, "rev-vdW-DF2 against r²SCAN+rVV10": {"on_each_member's_sign": {"agree": 2, "disagree": 0}, "on_each_pair's_order": {"agree": 1, "disagree": 0}, "mean_difference": 0.04, "mean_absolute_difference_as_percent_of_the_mean_size": 14.4, "mean_absolute_difference_in_changes_between_members_as_percent_of_their_mean_size": 23.9}, "RPBE against r²SCAN+rVV10": {"on_each_member's_sign": {"agree": 2, "disagree": 0}, "on_each_pair's_order": {"agree": 1, "disagree": 0}, "mean_difference": 0.145, "mean_absolute_difference_as_percent_of_the_mean_size": 26.1, "mean_absolute_difference_in_changes_between_members_as_percent_of_their_mean_size": 4.5}}}, {"quantity": "the largest rise on the whole way from the reactants to the products, any desorption included, in eV", "methods_and_checks": ["Plane-wave PAW DFT on slabs in the DFT code, with no zero-point terms. A learned potential proposed the structures, r²SCAN+rVV10 converged them, and any other method is a single point on those. This sort of step missed our check against measurements. Against a barrier that we estimated from the measured lifetime of SiH₃ on Si(001) and an assumed prefactor, with zero-point terms added and the lowest of our mechanisms, r²SCAN+rVV10 was 0.34 eV too low (36% of its size). On the same structures the error was 0.34 eV (37%) in HSE06-D3(BJ), 0.53 eV (56%) in rev-vdW-DF2, 0.40 eV (43%) in RPBE. RPBE has no dispersion term, so can put a state that dispersion binds, as it does a large adsorbed molecule, far too high. The methods' agreement is therefore also counted without it."], "members": [{"member": "SiH₂Cl* → SiHCl* + H*", "note": "Its own record lists a doubt. In one of its states a bare dimer is flat, and the methods disagree on what that costs.", "r²SCAN+rVV10": 0.89, "HSE06-D3(BJ)": 1.03, "rev-vdW-DF2": 1.01, "RPBE": 1.02}, {"member": "SiH₂Cl* → SiH₂* + Cl*", "r²SCAN+rVV10": 0.22, "HSE06-D3(BJ)": 0.23, "rev-vdW-DF2": 0.18, "RPBE": 0.38}], "agreement": {"margin": 0.03, "all methods but RPBE": {"on_each_member's_sign": {"agree": 2, "disagree": 0}, "on_each_pair's_order": {"agree": 1, "disagree": 0}}, "all methods": {"on_each_member's_sign": {"agree": 2, "disagree": 0}, "on_each_pair's_order": {"agree": 1, "disagree": 0}}, "HSE06-D3(BJ) against r²SCAN+rVV10": {"on_each_member's_sign": {"agree": 2, "disagree": 0}, "on_each_pair's_order": {"agree": 1, "disagree": 0}, "mean_difference": 0.075, "mean_absolute_difference_as_percent_of_the_mean_size": 13.5, "mean_absolute_difference_in_changes_between_members_as_percent_of_their_mean_size": 19.4}, "rev-vdW-DF2 against r²SCAN+rVV10": {"on_each_member's_sign": {"agree": 2, "disagree": 0}, "on_each_pair's_order": {"agree": 1, "disagree": 0}, "mean_difference": 0.04, "mean_absolute_difference_as_percent_of_the_mean_size": 14.4, "mean_absolute_difference_in_changes_between_members_as_percent_of_their_mean_size": 23.9}, "RPBE against r²SCAN+rVV10": {"on_each_member's_sign": {"agree": 2, "disagree": 0}, "on_each_pair's_order": {"agree": 1, "disagree": 0}, "mean_difference": 0.145, "mean_absolute_difference_as_percent_of_the_mean_size": 26.1, "mean_absolute_difference_in_changes_between_members_as_percent_of_their_mean_size": 4.5}}}, {"quantity": "the reaction energy, in eV", "methods_and_checks": ["Plane-wave PAW DFT on slabs in the DFT code, with no zero-point terms. A learned potential proposed the structures, r²SCAN+rVV10 converged them, and any other method is a single point on those. This sort of step missed our check against measurements. Against a barrier that we estimated from the measured lifetime of SiH₃ on Si(001) and an assumed prefactor, with zero-point terms added and the lowest of our mechanisms, r²SCAN+rVV10 was 0.34 eV too low (36% of its size). On the same structures the error was 0.34 eV (37%) in HSE06-D3(BJ), 0.53 eV (56%) in rev-vdW-DF2, 0.40 eV (43%) in RPBE. RPBE has no dispersion term, so can put a state that dispersion binds, as it does a large adsorbed molecule, far too high. The methods' agreement is therefore also counted without it."], "members": [{"member": "SiH₂Cl* → SiHCl* + H*", "note": "Its own record lists a doubt. In one of its states a bare dimer is flat, and the methods disagree on what that costs. The program warned of one of its states in HSE06-D3(BJ).", "r²SCAN+rVV10": -1.06, "HSE06-D3(BJ)": -0.92, "rev-vdW-DF2": -0.97, "RPBE": -0.97}, {"member": "SiH₂Cl* → SiH₂* + Cl*", "r²SCAN+rVV10": -0.97, "HSE06-D3(BJ)": -0.89, "rev-vdW-DF2": -0.86, "RPBE": -0.78}], "agreement": {"margin": 0.03, "all methods but RPBE": {"on_each_member's_sign": {"agree": 2, "disagree": 0}, "on_each_pair's_order": {"agree": 0, "disagree": 0, "too_close_to_tell": 1}}, "all methods": {"on_each_member's_sign": {"agree": 2, "disagree": 0}, "on_each_pair's_order": {"agree": 0, "disagree": 0, "too_close_to_tell": 1}}, "HSE06-D3(BJ) against r²SCAN+rVV10": {"on_each_member's_sign": {"agree": 2, "disagree": 0}, "on_each_pair's_order": {"agree": 0, "disagree": 0, "too_close_to_tell": 1}, "mean_difference": 0.11, "mean_absolute_difference_as_percent_of_the_mean_size": 10.8, "mean_absolute_difference_in_changes_between_members_as_percent_of_their_mean_size": 66.7}, "rev-vdW-DF2 against r²SCAN+rVV10": {"on_each_member's_sign": {"agree": 2, "disagree": 0}, "on_each_pair's_order": {"agree": 1, "disagree": 0}, "mean_difference": 0.1, "mean_absolute_difference_as_percent_of_the_mean_size": 9.9, "mean_absolute_difference_in_changes_between_members_as_percent_of_their_mean_size": 22.2}, "RPBE against r²SCAN+rVV10": {"on_each_member's_sign": {"agree": 2, "disagree": 0}, "on_each_pair's_order": {"agree": 1, "disagree": 0}, "mean_difference": 0.14, "mean_absolute_difference_as_percent_of_the_mean_size": 13.8, "mean_absolute_difference_in_changes_between_members_as_percent_of_their_mean_size": 111.1}}}]}